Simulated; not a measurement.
{"subject": "A step of wet etching: the Si–O bond of Si(OH)F₂–OSiH₃, attacked in water by HF with acetic acid, with 3 further water molecules", "context": "The cluster is a free molecule that stands for one site of SiO₂, with no lattice to hold it. The etchant is met in HF diluted with acetic acid. Clusters and etchants are crossed systematically, so this needn't be a workable etch, and one step's rate isn't a film's etch rate.", "cluster_smiles": "O[Si:1](F)(F)[O:2][SiH3]", "etchant_smiles": "[FH:3].CC(O)=O", "numbered_atoms": "1 is the centre, 2 leaves it, and 3 or an atom like it attacks. Protons on N, O, S and halogens are free to move, so the names are of the starting forms.", "total_charge": 0, "method": {"search": "A learned potential (OrbMol-v2), with a correction for the solvent that we fitted to DFT, searched at random for the complexes, intermediates and saddles, with protons passing directly or by way of the other molecules. It kept only paths on which the named etchant breaks the named bond, though a water may bind the centre too, and which leave the cluster's other bonds whole. So an attack by another of the molecules, on another bond or on a capping group may be faster. Most of that search ran on a quicker network that we taught to copy the potential, which then refined the lowest. All structures are closed shells, so no path by way of radicals, or of the solid's own electrons and holes, was searched.", "structures_and_vibrations": "B3LYP-D4 in PySCF, in a C-PCM continuum of water with SMD's radii (but at least 2 Å for metals), then converged the lowest candidates, followed each saddle downhill to both its ends by relaxations in short steps, and gave the vibrations, by differences of its forces. Its basis is def2-SVP on H to F, and def2-TZVP on heavier atoms without the main groups' f functions, with diffuse functions on N, chalcogens and halogens. Every structure, vibration and energy here is from DFT or beyond. ", "energies": "Final energies are single points by PySCF, in the def2-TZVPD basis with density fitting, in SMD's continuum of water at 25 °C, with SMD18's radii for Br and I and at least 2 Å for each metal. Elements past Kr have def2's scalar-relativistic core potentials, and there is no other relativity, no spin–orbit coupling and no counterpoise correction. The second continuum is C-PCM, with 1.2 times the van der Waals radii (1.32 Å for H, and at least 2.4 Å for metals) and no surface tensions. The values in a vacuum are on the same structures. There most ions with two or more negative charges don't bind their last electrons, which only the basis holds in. CCSD(T) is a composite estimate of its basis limit in a vacuum, with ωB97M-V's solvation energy added: Hartree–Fock in quadruple zeta, MP2's correlation extrapolated from triple and quadruple zeta (both by PySCF), and Psi4's DLPNO-CCSD(T) less its local MP2 in triple zeta, with its normal cut-offs, but for a tight one on pairs and looser ones on triples. The bases are jun-cc-pV(n+d)Z for H, B to F and Al to Cl, cc-pwCVnZ for the d block, and aug-cc-pwCVnZ less its highest diffuse shell for the heavier p block, with core potentials from Cu on. The d block's outer cores and the heavier p block's d shells are correlated, and other cores are frozen. On 14 small reactions of ours, the local approximation was 0.014 eV (0.6% of their mean size) from canonical CCSD(T) on average, and at most 0.04 eV (3%), and bound every complex a little too weakly.", "charges_and_bond_orders": "Charges, Wiberg's bond orders (both in intrinsic atomic orbitals) and frontier levels are ωB97M-V's in SMD. Atoms are numbered by their lines in that point's own structure, and angles are in degrees.", "free_energies": "A free energy adds to each method's energy the zero-point and thermal terms of a rigid rotor and harmonic oscillator, with Grimme's free-rotor entropy for soft modes, at 1 mol/L. Each state is the lowest arrangement that was found for it, with no symmetry number or entropy of conformers, so values are for one bond. Changes of conformer and of hydrogen bonds, the moves of protons away from an intermediate's centre or within the reactants' and products' complexes, and a metal's uptake of water are all taken to be fast.", "barriers_and_rates": "The barrier is the largest rise in free energy along the path, from the separate reactants, their complex, or any intermediate that is reached before that rise's top. B3LYP-D4, with estimated thermal terms, judges which minima off the path are so reached. But where such a minimum seemed deep enough to raise the barrier, and its way in lay within about 30 kJ/mol of that top, ωB97M-V at 25 °C settles it for all methods. Every method's barrier is along the path that is lowest by ωB97M-V, which needn't be its own lowest. Rates are Eyring's, with no tunnelling or recrossing. The continuum is that of pure water at 25 °C at every temperature, which is a rough stand-in for a hot or concentrated bath, and its own entropy is counted in the energy. Bringing molecules together costs a gas's entropy here, so a barrier from the separate reactants probably grows too fast with temperature, by roughly 15 kJ/mol in 100 K, and these rates give no reliable activation energy."}, "known_errors": "These calculations missed their check against measurements, in every method. On 31 measured rates of molecules in water, ωB97M-V's barriers are 13 kJ/mol (17%) off on average, which is over a hundredfold in rate. It orders 49 of 53 clearly different pairs of molecules' rates rightly, but its differences are about as far off as the measured ones are large. Against 19 etch rates of Si, Ge and their compounds, each taken as one site's barrier, it's 27 kJ/mol (30%) off, and orders only 16 of 21 clear pairs rightly, so it doesn't predict selectivities. Its 22 activation energies are 30 kJ/mol (51%) too low on average. No molecule tested an oxidation, fluoride's attack on Si, or any bond of Si or Ge but Si–O, and nothing tested HfO₂, ZrO₂, a low-k film or any III–V compound but AlN. For Si–O bonds, ωB97M-V's barriers are 13 kJ/mol (19%) too high on average for four methylsiloxanes with H₃O⁺ and OH⁻, but 30 (30%) too low against six etch rates of silica. In our own tests, three new searches in place of the one, with an earlier and less thorough way of following them up, moved 102 barriers by 4 kJ/mol (6%) on average, 13 of them by over 10, and by at most 26. Converging and vibrating the structures again in a triple-zeta basis on every atom moved 21 smaller cases' barriers by 1.2 kJ/mol (1.4%) on average, and by at most 4. The forces leave out the grid's response. Adding it, on a finer grid, moved 34 structures' free energies by 0.3 kJ/mol on average (0.4% of a typical barrier), and by at most 3.", "separate_reactants": {"about": "The zero of every level is the cluster alone at 1 mol/L, and the etchant together with its waters at 1 mol/L, each in the continuum. That leaves out the coming together of C₂H₄O₂ and HF from a dilute bath, whose free energy is +5 kJ/mol by ωB97M-V at 1 mol/L, from three waters round each.", "cluster": {"centre": "Si2", "centre's_charge": 2.09, "centre's_neighbours": [{"atoms": "Si2–O5", "group": "O(Si), which leaves", "length_ang": 1.585, "bond_order": 0.78, "charge": -1.02, "hydrogen_bonds_accepted": 0}, {"atoms": "Si2–O1", "group": "OH", "length_ang": 1.609, "bond_order": 0.79, "charge": -0.91, "hydrogen_bonds_accepted": 0, "angle_from_the_leaving_atom": 111}, {"atoms": "Si2–F3", "group": "F", "length_ang": 1.598, "bond_order": 0.64, "charge": -0.58, "hydrogen_bonds_accepted": 0, "angle_from_the_leaving_atom": 110}, {"atoms": "Si2–F4", "group": "F", "length_ang": 1.598, "bond_order": 0.64, "charge": -0.58, "hydrogen_bonds_accepted": 0, "angle_from_the_leaving_atom": 110}], "highest_filled_eV": -11.554, "lowest_empty_eV": 0.622, "imaginary_modes_counted_as_real_per_cm": ["61i"]}, "etchant_with_its_waters": {"molecules": "C₂H₄O₂ + HF + 3 H₂O", "highest_filled_eV": -10.749}}, "mechanism": "associative: the centre takes a new group, and the bond breaks afterwards", "lowest_path_found": [{"point": "the reactants' complex", "molecules": "Si₂H₄O₂F₂ + C₂H₄O₂ + HF + 3 H₂O", "free_energy_at_25_C_kJ_per_mol": {"ωB97M-V": 17.0, "PBE0-D3(BJ)": 14.9, "r²SCAN-D4": 12.4, "LC-ωPBE-D3(BJ)": 15.2, "ωB97M-V in C-PCM": 21.5}, "energy_without_thermal_terms_by_ωB97M-V_kJ_per_mol": -38.5, "centre": "Si2", "centre's_charge": 2.06, "centre's_neighbours": [{"atoms": "Si2–O5", "group": "O(Si), which leaves", "length_ang": 1.59, "bond_order": 0.77, "charge": -1.02, "hydrogen_bonds_accepted": 0}, {"atoms": "Si2–O1", "group": "OH", "length_ang": 1.601, "bond_order": 0.81, "charge": -0.92, "hydrogen_bonds_accepted": 1, "angle_from_the_leaving_atom": 113}, {"atoms": "Si2–F3", "group": "F", "length_ang": 1.603, "bond_order": 0.64, "charge": -0.58, "hydrogen_bonds_accepted": 0, "angle_from_the_leaving_atom": 109}, {"atoms": "Si2–F4", "group": "F", "length_ang": 1.598, "bond_order": 0.64, "charge": -0.57, "hydrogen_bonds_accepted": 0, "angle_from_the_leaving_atom": 110}]}, {"point": "saddle 1", "what": "Between the two ends of its descents, Si2–F7 forms.", "unstable_mode_per_cm": "152i", "that_mode_mostly_changes": ["Si2–F7"], "free_energy_at_25_C_kJ_per_mol": {"ωB97M-V": 37.4, "PBE0-D3(BJ)": 38.4, "r²SCAN-D4": 27.0, "LC-ωPBE-D3(BJ)": 38.2, "ωB97M-V in C-PCM": 50.6}, "energy_without_thermal_terms_by_ωB97M-V_kJ_per_mol": -27.4, "centre": "Si2", "centre's_charge": 2.02, "centre's_neighbours": [{"atoms": "Si2–O5", "group": "O(Si), which leaves", "length_ang": 1.613, "bond_order": 0.75, "charge": -1.02, "hydrogen_bonds_accepted": 0}, {"atoms": "Si2–O1", "group": "OH", "length_ang": 1.62, "bond_order": 0.77, "charge": -0.89, "hydrogen_bonds_accepted": 1, "angle_from_the_leaving_atom": 122}, {"atoms": "Si2–F3", "group": "F", "length_ang": 1.605, "bond_order": 0.63, "charge": -0.58, "hydrogen_bonds_accepted": 0, "angle_from_the_leaving_atom": 115}, {"atoms": "Si2–F4", "group": "F", "length_ang": 1.629, "bond_order": 0.59, "charge": -0.61, "hydrogen_bonds_accepted": 0, "angle_from_the_leaving_atom": 100}, {"atoms": "Si2–F7", "group": "F", "length_ang": 2.317, "bond_order": 0.17, "charge": -0.63, "hydrogen_bonds_accepted": 2, "angle_from_the_leaving_atom": 80}]}, {"point": "intermediate 1", "what": "an adduct", "molecules": "Si₂H₄O₂F₃⁻ + C₂H₄O₂ + H₃O⁺ + 2 H₂O", "free_energy_at_25_C_kJ_per_mol": {"ωB97M-V": 3.6, "PBE0-D3(BJ)": 6.6, "r²SCAN-D4": -1.1, "LC-ωPBE-D3(BJ)": 5.6, "ωB97M-V in C-PCM": 11.4}, "energy_without_thermal_terms_by_ωB97M-V_kJ_per_mol": -65.9, "centre": "Si2", "centre's_charge": 2.0, "centre's_neighbours": [{"atoms": "Si2–O5", "group": "O(Si), which leaves", "length_ang": 1.662, "bond_order": 0.67, "charge": -1.01, "hydrogen_bonds_accepted": 1}, {"atoms": "Si2–O1", "group": "OH", "length_ang": 1.676, "bond_order": 0.67, "charge": -0.85, "hydrogen_bonds_accepted": 1, "angle_from_the_leaving_atom": 122}, {"atoms": "Si2–F3", "group": "F", "length_ang": 1.634, "bond_order": 0.6, "charge": -0.6, "hydrogen_bonds_accepted": 0, "angle_from_the_leaving_atom": 118}, {"atoms": "Si2–F4", "group": "F", "length_ang": 1.701, "bond_order": 0.51, "charge": -0.63, "hydrogen_bonds_accepted": 0, "angle_from_the_leaving_atom": 92}, {"atoms": "Si2–F7", "group": "F", "length_ang": 1.716, "bond_order": 0.47, "charge": -0.6, "hydrogen_bonds_accepted": 1, "angle_from_the_leaving_atom": 90}]}, {"point": "saddle 2", "what": "Between the two ends of its descents, H19 moves from O13 to O5.", "unstable_mode_per_cm": "560i", "that_mode_mostly_changes": ["O13–H19", "O5–H19"], "free_energy_at_25_C_kJ_per_mol": {"ωB97M-V": 26.1, "PBE0-D3(BJ)": 28.5, "r²SCAN-D4": 18.7, "LC-ωPBE-D3(BJ)": 28.8, "ωB97M-V in C-PCM": 43.1}, "energy_without_thermal_terms_by_ωB97M-V_kJ_per_mol": -40.9, "centre": "Si2", "centre's_charge": 2.01, "centre's_neighbours": [{"atoms": "Si2–O5", "group": "OH(Si), which leaves", "length_ang": 1.841, "bond_order": 0.45, "charge": -0.91, "hydrogen_bonds_accepted": 0}, {"atoms": "Si2–O1", "group": "OH", "length_ang": 1.642, "bond_order": 0.75, "charge": -0.91, "hydrogen_bonds_accepted": 1, "angle_from_the_leaving_atom": 93}, {"atoms": "Si2–F3", "group": "F", "length_ang": 1.672, "bond_order": 0.55, "charge": -0.63, "hydrogen_bonds_accepted": 0, "angle_from_the_leaving_atom": 175}, {"atoms": "Si2–F4", "group": "F", "length_ang": 1.637, "bond_order": 0.59, "charge": -0.59, "hydrogen_bonds_accepted": 0, "angle_from_the_leaving_atom": 87}, {"atoms": "Si2–F7", "group": "F", "length_ang": 1.637, "bond_order": 0.59, "charge": -0.59, "hydrogen_bonds_accepted": 1, "angle_from_the_leaving_atom": 87}], "other_changing_bonds": [{"atoms": "O5–H19", "length_ang": 1.198, "bond_order": 0.42}, {"atoms": "O13–H19", "length_ang": 1.224, "bond_order": 0.41}]}, {"point": "intermediate 2", "what": "an adduct", "molecules": "Si₂H₅O₂F₃ + C₂H₄O₂ + 3 H₂O", "free_energy_at_25_C_kJ_per_mol": {"ωB97M-V": 24.1, "PBE0-D3(BJ)": 29.1, "r²SCAN-D4": 20.9, "LC-ωPBE-D3(BJ)": 28.5, "ωB97M-V in C-PCM": 36.3}, "energy_without_thermal_terms_by_ωB97M-V_kJ_per_mol": -46.0, "centre": "Si2", "centre's_charge": 2.02, "centre's_neighbours": [{"atoms": "Si2–O5", "group": "OH(Si), which leaves", "length_ang": 1.901, "bond_order": 0.4, "charge": -0.86, "hydrogen_bonds_accepted": 0}, {"atoms": "Si2–O1", "group": "OH", "length_ang": 1.633, "bond_order": 0.76, "charge": -0.91, "hydrogen_bonds_accepted": 1, "angle_from_the_leaving_atom": 92}, {"atoms": "Si2–F3", "group": "F", "length_ang": 1.66, "bond_order": 0.56, "charge": -0.63, "hydrogen_bonds_accepted": 0, "angle_from_the_leaving_atom": 174}, {"atoms": "Si2–F4", "group": "F", "length_ang": 1.629, "bond_order": 0.59, "charge": -0.58, "hydrogen_bonds_accepted": 0, "angle_from_the_leaving_atom": 85}, {"atoms": "Si2–F7", "group": "F", "length_ang": 1.628, "bond_order": 0.6, "charge": -0.59, "hydrogen_bonds_accepted": 0, "angle_from_the_leaving_atom": 86}]}, {"point": "held point 1", "what": "No lower saddle was found for this part, in which Si2–O5 breaks. In its place this is the structure relaxed with Si2–O5 held apart, from which DFT falls to the bonded side when it's let go.", "force_left_on_that_bond_eV_per_ang": 0.04, "free_energy_at_25_C_kJ_per_mol": {"ωB97M-V": 21.3, "PBE0-D3(BJ)": 22.1, "r²SCAN-D4": 17.5, "LC-ωPBE-D3(BJ)": 25.1, "ωB97M-V in C-PCM": 31.5}, "energy_without_thermal_terms_by_ωB97M-V_kJ_per_mol": -35.5, "note": "By ωB97M-V, with the thermal terms, it lies under a neighbouring minimum, and so is no barrier from that side.", "centre": "Si2", "centre's_charge": 2.12, "centre's_neighbours": [{"atoms": "Si2–O5", "group": "OH(Si), which leaves", "length_ang": 3.369, "bond_order": 0, "charge": -0.93, "hydrogen_bonds_accepted": 0}, {"atoms": "Si2–O1", "group": "OH", "length_ang": 1.581, "bond_order": 0.86, "charge": -0.93, "hydrogen_bonds_accepted": 0, "angle_from_the_leaving_atom": 80}, {"atoms": "Si2–F3", "group": "F", "length_ang": 1.593, "bond_order": 0.65, "charge": -0.58, "hydrogen_bonds_accepted": 0, "angle_from_the_leaving_atom": 170}, {"atoms": "Si2–F4", "group": "F", "length_ang": 1.588, "bond_order": 0.65, "charge": -0.57, "hydrogen_bonds_accepted": 0, "angle_from_the_leaving_atom": 70}, {"atoms": "Si2–F7", "group": "F", "length_ang": 1.589, "bond_order": 0.65, "charge": -0.57, "hydrogen_bonds_accepted": 0, "angle_from_the_leaving_atom": 69}]}, {"point": "the products' complex", "molecules": "SiH₂O₂F₃⁻ + C₂H₄O₂ + SiH₄O + H₃O⁺ + H₂O", "free_energy_at_25_C_kJ_per_mol": {"ωB97M-V": 25.6, "PBE0-D3(BJ)": 26.2, "r²SCAN-D4": 19.1, "LC-ωPBE-D3(BJ)": 26.6, "ωB97M-V in C-PCM": 40.7}, "energy_without_thermal_terms_by_ωB97M-V_kJ_per_mol": -52.2, "centre": "Si2", "centre's_charge": 2.01, "centre's_neighbours": [{"atoms": "Si2–O5", "group": "OH(Si), which leaves", "length_ang": 3.737, "bond_order": 0, "charge": -0.88, "hydrogen_bonds_accepted": 1}, {"atoms": "Si2–O1", "group": "OH", "length_ang": 1.679, "bond_order": 0.67, "charge": -0.88, "hydrogen_bonds_accepted": 1}, {"atoms": "Si2–F3", "group": "F", "length_ang": 1.64, "bond_order": 0.59, "charge": -0.6, "hydrogen_bonds_accepted": 0}, {"atoms": "Si2–F4", "group": "F", "length_ang": 1.708, "bond_order": 0.51, "charge": -0.65, "hydrogen_bonds_accepted": 0}, {"atoms": "Si2–F7", "group": "F", "length_ang": 1.688, "bond_order": 0.5, "charge": -0.64, "hydrogen_bonds_accepted": 0}, {"atoms": "Si2–O14", "group": "OH", "length_ang": 1.678, "bond_order": 0.67, "charge": -0.87, "hydrogen_bonds_accepted": 1}]}], "barrier": {"at_25_C_kJ_per_mol": {"ωB97M-V": 37.4, "PBE0-D3(BJ)": 38.4, "r²SCAN-D4": 27.0, "LC-ωPBE-D3(BJ)": 38.2, "ωB97M-V in C-PCM": 50.6}, "range_over_the_methods_kJ_per_mol": 23.6, "that_range_as_percent_of_ωB97M-V's_barrier": 63, "by_ωB97M-V_it_runs": "from the separate reactants to saddle 1", "its_parts_by_ωB97M-V_kJ_per_mol": {"energy_in_a_vacuum": 15.8, "the_continuum": -43.3, "zero_point_energy": 6.8, "thermal_enthalpy": -2.3, "minus_T_times_entropy": 60.4}, "the_same_rise_by_the_structures'_B3LYP-D4_kJ_per_mol": 33.5}, "rates": [{"celsius": 25, "barrier_by_ωB97M-V_kJ_per_mol": 37.4, "log10_of_the_rate_per_second_with_1_mol_per_L_of_etchant_with_its_parts_together": {"ωB97M-V": 6.2, "PBE0-D3(BJ)": 6.1, "r²SCAN-D4": 8.1, "LC-ωPBE-D3(BJ)": 6.1, "ωB97M-V in C-PCM": 3.9}}, {"celsius": 80, "barrier_by_ωB97M-V_kJ_per_mol": 48.8, "log10_of_the_rate_per_second_with_1_mol_per_L_of_etchant_with_its_parts_together": {"ωB97M-V": 5.6, "PBE0-D3(BJ)": 5.5, "r²SCAN-D4": 7.2, "LC-ωPBE-D3(BJ)": 5.5, "ωB97M-V in C-PCM": 3.7}}], "ways_into_side_wells": [{"from": "intermediate 1", "to": "an adduct", "point": "saddle 3", "what": "Between the two ends of its descents, Si2–O14 forms and H15 moves from O13 to O1.", "unstable_mode_per_cm": "51i", "that_mode_mostly_changes": ["Si2–O14"], "free_energy_at_25_C_kJ_per_mol": {"ωB97M-V": 36.9, "PBE0-D3(BJ)": 46.5, "r²SCAN-D4": 32.9, "LC-ωPBE-D3(BJ)": 42.0, "ωB97M-V in C-PCM": 52.2}, "energy_without_thermal_terms_by_ωB97M-V_kJ_per_mol": -38.0, "centre": "Si2", "centre's_charge": 1.97, "centre's_neighbours": [{"atoms": "Si2–O5", "group": "O(Si), which leaves", "length_ang": 1.697, "bond_order": 0.64, "charge": -1.03, "hydrogen_bonds_accepted": 0}, {"atoms": "Si2–O1", "group": "OH", "length_ang": 1.746, "bond_order": 0.57, "charge": -0.82, "hydrogen_bonds_accepted": 1, "angle_from_the_leaving_atom": 162}, {"atoms": "Si2–F3", "group": "F", "length_ang": 1.651, "bond_order": 0.56, "charge": -0.62, "hydrogen_bonds_accepted": 0, "angle_from_the_leaving_atom": 100}, {"atoms": "Si2–F4", "group": "F", "length_ang": 1.68, "bond_order": 0.53, "charge": -0.64, "hydrogen_bonds_accepted": 0, "angle_from_the_leaving_atom": 90}, {"atoms": "Si2–F7", "group": "F", "length_ang": 1.687, "bond_order": 0.51, "charge": -0.63, "hydrogen_bonds_accepted": 0, "angle_from_the_leaving_atom": 91}, {"atoms": "Si2–O14", "group": "OH₂", "length_ang": 2.408, "bond_order": 0.16, "charge": -0.69, "hydrogen_bonds_accepted": 1, "angle_from_the_leaving_atom": 82}], "other_changing_bonds": [{"atoms": "O1–H15", "length_ang": 1.396, "bond_order": 0.26}, {"atoms": "O13–H15", "length_ang": 1.077, "bond_order": 0.57}]}], "net_reaction": {"about": "That bond's reaction with the neutral reagent, between separate molecules in the continuum with no explicit water, each at 1 mol/L but for water, which is pure. Against eight measured equilibria, ωB97M-V's net reactions are 28 kJ/mol (109%) too favourable for the four in which HF replaces a borate's OH, and 6 (47%) off on average for the rest. Against the NBS tables (Wagman et al., J. Phys. Chem. Ref. Data 11, Suppl. 2, 1982), ωB97M-V in SMD hydrates a lone HF 14 kJ/mol (43%) too weakly, and a water 4 kJ/mol (16%) too strongly, which by itself makes the side with HF too high.", "smiles": "F + O[Si](F)(F)O[SiH3] >> O[SiH3] + O[Si](F)(F)F", "free_energy_at_25_C_kJ_per_mol": {"ωB97M-V": -18.7, "PBE0-D3(BJ)": -17.5, "r²SCAN-D4": -22.7, "LC-ωPBE-D3(BJ)": -14.8, "CCSD(T)": -18.5, "ωB97M-V in C-PCM": -15.3}, "energy_without_thermal_terms_by_ωB97M-V_kJ_per_mol": -12.4}, "other_saddles_or_held_points": {"about": "These are the structures' own B3LYP-D4 energies, with no thermal terms, above the reactants' complex. None is on the paths above.", "list": [{"between": ["an adduct", "an adduct"], "is_a_saddle": true, "energy_kJ_per_mol": 17.5, "changing_bonds_ang": ["O–H 1.13", "O–H 1.17", "O–H 1.29", "O–H 1.24"]}, {"between": ["the products' complex", "an adduct"], "is_a_saddle": true, "energy_kJ_per_mol": 33.3, "changing_bonds_ang": ["O–H 1.12", "Si–O 2.87", "O–H 1.31"]}, {"between": ["the products' complex", "intermediate 1"], "is_a_saddle": true, "energy_kJ_per_mol": 41.9, "changing_bonds_ang": ["Si–O 2.58"]}]}, "starts_in_the_search": 8346, "series": ["Si–OSiH₃, with OH or F on the centre, in which what changes is the number of F groups on the centre", "Si(OH)F₂–OSiH₃ with each etchant"], "structures_ang": {"the separate cluster": ["O -1.799 0.250 1.042", "Si -0.204 0.268 1.256", "F 0.288 1.692 1.790", "F 0.234 -0.749 2.408", "O 0.548 -0.094 -0.092", "Si 0.784 -0.392 -1.704", "H -2.414 0.453 1.764", "H -0.520 -0.711 -2.328", "H 1.712 -1.537 -1.819", "H 1.371 0.819 -2.318"], "the reactants' complex": ["O -0.928 0.757 -1.735", "Si 0.647 0.480 -1.821", "F 1.201 0.862 -3.277", "F 0.971 -1.078 -1.688", "O 1.472 1.290 -0.729", "Si 2.244 2.579 -0.037", "F -1.650 -3.435 -1.493", "C 1.340 -0.615 2.668", "C 0.174 -0.029 1.934", "O 0.000 1.263 2.119", "O -0.558 -0.679 1.184", "O -1.812 2.187 0.483", "O -0.235 -3.200 0.433", "O -2.646 -1.057 -2.358", "H -1.608 0.047 -2.005", "H 2.982 2.086 1.143", "H 1.243 3.595 0.353", "H 3.184 3.150 -1.029", "H -1.051 -3.342 -0.656", "H 1.456 -0.148 3.656", "H 2.249 -0.396 2.083", "H 1.231 -1.703 2.759", "H -0.737 1.623 1.516", "H -1.571 1.739 -0.360", "H -1.686 3.134 0.313", "H -0.315 -2.267 0.782", "H -0.524 -3.782 1.154", "H -2.771 -1.127 -3.318", "H -2.301 -1.934 -2.076"], "saddle 1": ["O -0.631 -1.546 -0.335", "Si -1.809 -0.713 -1.073", "F -1.589 -0.449 -2.642", "F -2.930 -1.891 -1.168", "O -2.665 0.418 -0.305", "Si -2.800 2.050 -0.060", "F -0.229 0.981 -0.996", "C 3.970 -0.743 -1.929", "C 2.559 -0.505 -1.481", "O 1.981 -1.228 -0.664", "O 1.986 0.546 -2.024", "O -0.710 0.205 3.057", "O 0.751 1.278 1.372", "O -1.039 -2.172 2.282", "H -0.861 -2.089 1.313", "H -1.871 2.506 0.996", "H -2.565 2.793 -1.319", "H -4.193 2.279 0.390", "H 1.051 0.712 -1.631", "H 4.017 -0.741 -3.029", "H 4.601 0.087 -1.572", "H 4.348 -1.692 -1.533", "H 0.327 -1.287 -0.430", "H -1.580 0.642 3.071", "H -0.097 0.693 2.318", "H 0.831 2.230 1.543", "H 0.357 1.196 0.455", "H -0.357 -2.770 2.628", "H -0.855 -0.790 2.767"], "intermediate 1": ["O -1.502 1.384 0.176", "Si -1.785 0.100 -0.862", "F -1.517 0.268 -2.466", "F -3.400 0.586 -1.083", "O -2.240 -1.395 -0.296", "Si -3.714 -2.154 -0.188", "F -0.135 -0.329 -0.664", "C 4.057 1.875 -1.912", "C 2.852 1.482 -1.115", "O 2.639 1.886 0.029", "O 2.040 0.660 -1.751", "O 0.618 1.545 1.618", "O 0.867 -0.670 2.811", "O -0.409 -2.616 1.455", "H -0.970 -2.195 0.767", "H -4.362 -2.232 -1.517", "H -3.434 -3.520 0.309", "H -4.602 -1.454 0.769", "H 1.247 0.390 -1.217", "H 4.636 0.971 -2.160", "H 3.733 2.327 -2.862", "H 4.679 2.579 -1.348", "H -2.260 1.955 0.372", "H 1.392 1.634 0.969", "H 0.713 0.634 2.114", "H 0.392 -1.398 2.322", "H 0.479 -0.651 3.700", "H 0.218 -3.170 0.966", "H -0.236 1.508 1.063"], "saddle 2": ["O -1.880 0.776 -0.846", "Si -2.056 -0.827 -1.156", "F -3.719 -0.700 -1.277", "F -1.969 -1.400 -2.687", "O -0.244 -1.136 -1.052", "Si 0.845 -1.319 -2.318", "F -2.220 -1.889 0.078", "C 2.888 2.017 -0.361", "C 1.425 1.871 -0.072", "O 1.156 1.603 1.195", "O 0.550 1.967 -0.931", "O -1.380 -1.261 2.736", "O 0.747 -1.301 1.152", "O -1.351 1.421 1.874", "H -0.969 1.161 -0.863", "H 0.701 -2.655 -2.935", "H 2.185 -1.186 -1.704", "H 0.629 -0.259 -3.324", "H 0.231 -1.205 0.046", "H 3.385 1.055 -0.158", "H 3.048 2.302 -1.407", "H 3.331 2.765 0.314", "H 0.008 -1.347 1.827", "H -2.047 -1.710 2.188", "H -1.812 1.283 1.022", "H -1.431 -1.669 3.615", "H 1.204 -0.456 1.329", "H 0.153 1.553 1.398", "H -1.407 0.546 2.316"], "intermediate 2": ["O -1.871 0.757 -0.842", "Si -2.095 -0.829 -1.156", "F -3.746 -0.702 -1.255", "F -1.986 -1.399 -2.678", "O -0.224 -1.159 -1.085", "Si 0.871 -1.295 -2.372", "F -2.201 -1.901 0.065", "C 2.891 2.024 -0.352", "C 1.430 1.855 -0.064", "O 1.154 1.658 1.211", "O 0.564 1.872 -0.940", "O -1.421 -1.225 2.778", "O 0.789 -1.365 1.194", "O -1.349 1.416 1.878", "H -0.952 1.131 -0.857", "H 0.738 -2.629 -2.992", "H 2.206 -1.131 -1.761", "H 0.588 -0.226 -3.348", "H 0.193 -1.230 -0.111", "H 3.398 1.066 -0.151", "H 3.047 2.308 -1.399", "H 3.327 2.775 0.323", "H 0.047 -1.371 1.849", "H -2.093 -1.690 2.252", "H -1.813 1.288 1.027", "H -1.514 -1.556 3.685", "H 1.276 -0.544 1.380", "H 0.154 1.568 1.407", "H -1.409 0.535 2.313"], "held point 1": ["O -2.138 -1.221 -0.017", "Si -2.239 -2.015 -1.380", "F -3.765 -2.209 -1.795", "F -1.542 -1.307 -2.619", "O 1.100 -1.987 -0.942", "Si 1.916 -0.630 -1.395", "F -1.665 -3.494 -1.287", "C -1.623 2.138 -1.270", "C -0.636 1.866 -0.180", "O 0.250 2.803 0.019", "O -0.636 0.809 0.472", "O 0.823 0.033 2.634", "O 0.753 -2.549 1.656", "O 2.107 2.318 1.763", "H -1.557 -0.409 0.148", "H 2.955 -1.016 -2.384", "H 2.567 0.016 -0.229", "H 1.010 0.347 -2.047", "H 0.955 -2.181 0.024", "H -1.187 1.761 -2.211", "H -2.559 1.597 -1.083", "H -1.804 3.214 -1.381", "H -0.151 -2.872 1.791", "H 0.220 0.348 1.918", "H 2.934 2.104 1.301", "H 0.336 0.163 3.462", "H 0.779 -1.671 2.107", "H 0.960 2.561 0.719", "H 1.835 1.481 2.207"], "the products' complex": ["O -1.489 1.793 2.126", "Si -0.338 0.931 2.992", "F 0.824 1.758 3.802", "F -1.315 0.961 4.393", "O 0.477 -2.038 0.874", "Si 2.051 -1.701 0.427", "F 0.638 0.902 1.615", "C 1.522 0.757 -3.754", "C 0.397 0.386 -2.839", "O -0.001 1.365 -2.056", "O -0.096 -0.747 -2.814", "O -1.439 -1.527 -0.770", "O -2.023 0.937 -0.346", "O -0.297 -0.746 3.015", "H -1.850 1.304 0.566", "H 2.111 -0.558 -0.513", "H 2.859 -1.415 1.634", "H 2.564 -2.911 -0.258", "H -0.703 -1.782 -0.102", "H 2.435 0.866 -3.145", "H 1.679 -0.023 -4.507", "H 1.323 1.728 -4.230", "H 0.163 -1.583 1.713", "H -2.288 2.011 2.629", "H -0.946 -1.280 -1.633", "H -1.798 -0.621 -0.472", "H -2.890 1.273 -0.625", "H -0.807 -1.174 3.719", "H -0.762 1.132 -1.444"], "saddle 3": ["O -1.678 1.000 -0.396", "Si -2.159 -0.615 0.063", "F -3.795 -0.405 -0.012", "F -1.946 -1.092 -1.534", "O -2.097 -2.237 0.557", "Si -2.070 -2.949 2.031", "F -1.964 -0.091 1.654", "C 2.724 1.562 -3.345", "C 1.995 1.292 -2.064", "O 1.958 2.100 -1.132", "O 1.403 0.119 -2.026", "O 1.033 0.332 2.463", "O 0.176 2.168 0.748", "O 0.234 -0.876 0.125", "H -0.661 1.672 0.285", "H -2.146 -4.417 1.815", "H -3.221 -2.542 2.878", "H -0.814 -2.654 2.769", "H 1.957 0.381 2.756", "H 3.162 2.566 -3.337", "H 2.025 1.458 -4.190", "H 3.513 0.805 -3.478", "H 0.966 -0.108 -1.147", "H -1.527 1.095 -1.348", "H 0.513 0.131 3.258", "H 0.487 1.577 1.495", "H 0.909 2.128 0.047", "H 0.431 -1.824 0.074", "H 0.589 -0.577 0.996"]}, "run_times": ["search by a learned potential (OrbMol-v2) plus a model of solvation (29 atoms): 703 s on 32 vCPUs (AMD EPYC).", "convergence of saddles, with the descents to their ends, by B3LYP-D4 in C-PCM water, in PySCF, 7 runs (29 atoms): 402 to 951 s each on 16 vCPUs (AMD EPYC, Intel Xeon).", "relaxation of the lowest candidates by B3LYP-D4 in C-PCM water, in PySCF, 5 runs (29 atoms): 159 to 795 s each on 16 vCPUs (AMD EPYC, Intel Xeon).", "vibrations by B3LYP-D4 in C-PCM water, in PySCF, 8 runs (29 atoms): 577 to 783 s each on 32 vCPUs (AMD EPYC, Intel Xeon).", "def2-TZVPD single points in PySCF, in four functionals in SMD water, and in ωB97M-V also in C-PCM and a vacuum, 12 runs (29 atoms): 526 to 1,194 s each on 8 vCPUs (AMD EPYC).", "search by a learned potential (OrbMol-v2) plus a model of solvation, 4 runs (2 to 10 atoms): 11 to 237 s each on 4 vCPUs (AMD EPYC, Intel Xeon).", "relaxation of the lowest candidates by B3LYP-D4 in C-PCM water, in PySCF, 6 runs (2 to 19 atoms): 12 to 294 s each on 4 vCPUs (AMD EPYC, Intel Xeon).", "vibrations by B3LYP-D4 in C-PCM water, in PySCF, 4 runs (2 to 10 atoms): 7 to 150 s each on 4 vCPUs (AMD EPYC, Intel Xeon).", "search by a learned potential (OrbMol-v2) plus a model of solvation, 2 runs (19 atoms): 223 to 799 s each on 16 vCPUs (AMD EPYC).", "vibrations by B3LYP-D4 in C-PCM water, in PySCF, 2 runs (19 atoms): 214 to 224 s each on 16 vCPUs (AMD EPYC).", "def2-TZVPD single points in PySCF, in four functionals in SMD water, and in ωB97M-V also in C-PCM and a vacuum, 6 runs (2 to 19 atoms): 11 to 358 s each on 4 vCPUs (AMD EPYC, Intel Xeon)."]}